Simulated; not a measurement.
{"formula": "LiBa2AgO4", "space_group": "P4/mmm", "property": "Bader charges", "method": {"name": "r²SCAN, with Bader's analysis of the density", "program": "our DFT code", "known_error": "In our tests on over 100 crystals, our DFT code's and VASP's mean charges of an element differed by 0.01 e in the median, and by about 0.3 e at most, in perchlorates, where our DFT code's match a calculation with all the electrons."}, "notes": ["A Bader charge is not an oxidation state: in a salt it's usually smaller, and in an alloy it also counts how the atoms share the space.", "Our own script averages the atoms' charges, and gives any maximum of the density on a bond between two like atoms of a non-metal or metalloid to those atoms.", "The remaining notes are on the crystal's structure and ground state.", "In our tests on oxides and fluorides of Cu or Ag that is beyond divalent, the gap in r²SCAN was typically 45 to 65% narrower than HSE06's, which may itself be too wide."], "values": {"mean_charges_e": {"Li": 0.91, "Ag": 0.98, "Ba": 1.54, "O": -1.24}, "mean_basin_volumes_Å3": {"Li": 4.0, "Ag": 16.4, "Ba": 23.3, "O": 15.2}}, "structure": {"cell": {"a": 5.87, "c": 3.711}, "sites": [["Li", "1a", 0, 0, 0], ["Ag", "1c", 0.5, 0.5, 0], ["Ba", "2e", 0, 0.5, 0.5], ["O", "4j", 0.2552, 0.2552, 0]], "relaxed_in": "r²SCAN", "starting_structure": "a calculated one, made by putting other elements into a structure from the Materials Project or the Crystallography Open Database and relaxing it with the learned potential PET-OMat"}, "ground_state": {"method": "r²SCAN", "program": "our DFT code", "energy_above_hull_meV_per_atom": 30, "magnetic_order": "none"}, "run_times": {"this_property": ["Our DFT code, r²SCAN single point with Bader charges (8 atoms, 300 k-points): 9 s on 4 vCPUs (Intel Xeon)."]}}